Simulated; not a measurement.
{"formula": "ZrAl2", "space_group": "P6_3/mmc", "property": "surface energy and work function", "of": {"face": "(0 0 0 1)", "terminations": ["3 Al, with Zr at 1.62 Å beneath it as cut", "Zr, with Al at 0.56 Å beneath it as cut"]}, "method": {"name": "r²SCAN on a slab", "program": "dft", "known_error": "In our r²SCAN tests, work functions were 0.2 eV too low on average and up to 0.7 (37 faces of 16 crystals), and five elements' mean surface energies within 21% of measurement; compounds' are untested."}, "notes": ["The surface stress is rough: in our test on one face of a metal, it went from 0.8 to 1.9 N/m with the mesh and the thickness.", "The cut breaks 37.2 Zr–Al (3.10 to 3.12 Å), 12.4 Al–Al (2.68 Å) and 4.1 Zr–Zr (3.24 Å) bonds per nm², for the two new faces together.", "The slab's two sides differ, so its energy and stress are their means, and any pair of numbers is in the order of the terminations.", "The slab is bare and stoichiometric. A learned potential (PET-OMat) chose its cut and starting positions, from which r²SCAN relaxed it, with its middle held. A reconstruction may have been missed, and no other thickness was tried."], "caution": "The crystal's structure or ground state is in some doubt; see the notes after the results.", "values": {"mean_surface_energy_J_per_m2": 1.67, "work_function_eV": [4.31, 3.48], "mean_tensile_surface_stress_averaged_over_directions_N_per_m": 1.6, "outer_atoms_move_out_from_slab_middle_A": [{"Al": -0.07}, {"Zr": -0.15}]}, "structure": {"cell": {"a": 5.283, "c": 8.728}, "sites": [["Zr", "4f", "1/3", "2/3", 0.0646], ["Al", "2a", 0, 0, 0], ["Al", "6h", 0.8292, 0.6584, 0.25]], "relaxed_in": "r²SCAN", "starting_structure": "a calculated one from the Materials Project", "slab": {"atoms": 24, "thickness_A": 17.5, "surface_cell": {"a": 5.28, "b": 5.28, "gamma": 120.0}}}, "ground_state": {"method": "r²SCAN", "program": "dft", "energy_above_hull_meV_per_atom": 0, "magnetic_order": "none"}, "notes_on_the_results": {"notes": ["The remaining notes are on the crystal's structure and ground state.", "Learned potentials relaxed some other structures of this formula and put them higher, and DFT didn't calculate them, so one may still be lower."]}, "run_times": {"this_property": ["The learned potential PET-OMat, first guess at the structure, which DFT may not use (12 atoms): 9 s on 4 vCPUs (AMD EPYC).", "The learned potential PET-OMat, screening and relaxations of candidate slabs, 3 runs (at most 112 atoms): from 57 s (1 face) to 2.6 min (12 faces) on 16 vCPUs (AMD EPYC), summing to 4.7 min.", "r²SCAN relaxation in a fixed cell, 2 runs (cell with vacuum, 5 steps): 51 s (24 atoms, 49 k-points) and 62 s (36 atoms, 35 k-points) on 4 vCPUs.", "r²SCAN relaxation in a fixed cell, 2 runs (cell with vacuum, 5 steps): 60 s (72 atoms, 14 k-points) and 61 s (36 atoms, 28 k-points) on 16 vCPUs (AMD EPYC).", "r²SCAN relaxation in a fixed cell (72 atoms, 16 k-points, cell with vacuum, 5 steps): 7 s on one H100 GPU.", "r²SCAN single point, 6 runs: from 28 s (36 atoms, 77 k-points, cell with vacuum) to 3.3 min (72 atoms, 36 k-points, cell with vacuum) on 16 vCPUs, summing to 7.6 min.", "r²SCAN single point, 4 runs: from 10 s (12 atoms, 968 k-points) to 4.7 min (24 atoms, 576 k-points) on 4 vCPUs, summing to 6.5 min.", "Together these used 4.4 vCPU-hours and 7 s of an H100.", "These runs were for 5 cuts of its faces together."]}}